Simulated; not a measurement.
{"material": "amorphous SiO₂/largely crystalline HfO₂ with an oxide layer of 50% Ca and 50% Mg", "family": "dipole layers between amorphous silica and largely crystalline hafnia", "design": {"dopant": "Mg", "codopant": "Ca", "share": 50}, "added_cations_1e14_per_cm2": {"Ca": 3.63, "Mg": 3.63}, "method": "Learned potentials made this structure. NEP89 quenched the two films, and PET-MAD relaxed them, and then, with every mass set to 25 u, melted the middle of the stack at 5000 K, held it at 3200 K for 4.5 ps, cooled it to 1400 K in 9 ps and then to 100 K, and relaxed it. r²SCAN at 500 eV (PAW, Γ point, dipole correction) then relaxed it for up to 12 steps, towards 0.12 eV/Å. Atoms tagged 0 stayed where the potentials put them, and those tagged 2 moved as one body. The undoped stacks' and crystalline oxides' values were calculated beforehand in the DFT code, with the same PAW files. A threshold shift is the vacuum step of a blank, which is the same stack with a layer of HfO₂, less this stack's.", "check_against_measurements": "This method missed its check: for six elements, differences between mean shifts were 0.32 V off, where 0.25 was allowed and predicting no change gives 0.44. That supports a large change's direction, and not its size. The other quantities are unchecked. No measured shift was compared for Ca.", "limits": "There is no silicon channel, gate metal or fixed charge, and the layer was put at the interface by hand. The potentials have no explicit long-range electrostatics. PET-MAD's energies favour large dipoles more than r²SCAN's do, so it probably exaggerates differences between layers. The slab's free faces can set its gap. The melt's height is fixed by an assumed volume for each oxide, which the added thickness mostly repeats.", "note": "This is one small glass. Its step scatters from glass to glass by 0.6 to 1.2 V, depending on the layer, so only the mean of many is a prediction. A state's shares are as the DFT code divides it among the atoms, and another division would give other shares.", "zero_of_the_shifts": "The blank only adds HfO₂ to HfO₂, which should shift nothing, yet its vacuum step lies 0.26 ± 0.05 V from that of the stack with no layer, for an unknown cause. So the zero of these shifts is unsure by about that much, and those from the blank were mostly more negative than the measured ones.", "threshold_shift_of_all_cells_V": {"mean": -0.598, "standard_error": 0.076, "cells": 128, "mean_from_the_stack_with_no_layer": -0.333}, "r2SCAN": {"vacuum_step_hafnia_less_silica_eV": -1.089, "slab_gap_eV": 4.192, "highest_filled_state_shares": {"Si": 0.04, "O": 0.95, "Hf": 0.0, "Ca": 0.0, "Mg": 0.01}, "lowest_empty_state_shares": {"Si": 0.0, "O": 0.4, "Hf": 0.6, "Ca": 0.0, "Mg": 0.0}, "threshold_shift_V": -0.439, "largest_force_left_eV_per_angstrom": 0.576, "dopants": {"Ca": {"effective_coordination_number": 4.78, "oxygen_bond_angstrom": 2.349, "share_of_its_oxygens_on_Si": 0.57, "share_of_its_oxygens_on_Hf": 0.43}, "Mg": {"effective_coordination_number": 3.97, "oxygen_bond_angstrom": 2.035, "share_of_its_oxygens_on_Si": 0.69, "share_of_its_oxygens_on_Hf": 0.44}}, "Si_O_Si_bridges": 42, "oxygens_on_one_Si": 12, "O_O_bonds": 0}, "structure_from_the_learned_potentials": {"cell_angstrom": [10.5, 10.5, 28.0], "elements": "Si O O O O O O O O O Si O Si O O Si Si Si O O O O Si O O O O O Si O O Si O O O Si Si O O O O O O O O Si O Si O O Si Si Si O Si Si Si Si O O Si O O Si O O O Si O O Si O O O Hf Hf Hf O O Hf Hf O O O O Hf O O O Hf O O Hf O O O Hf O O Hf Hf Hf O Hf O O O O Hf O Hf O O O Hf Hf O O O O Hf O Hf O Hf O O O O Hf O O O O O O O Hf O O O O Hf Hf O O Ca O Ca Mg Ca Ca Mg Mg O O O O O Mg", "tags": "1011111110001011000010010010010011111100010010001011111110001100110001112112111111112222111212121212212112212222211121222121221212221121112112221111111111111111", "positions_angstrom": [[7.457, 3.243, 12.802], [1.604, 3.578, 8.529], [8.756, 1.945, 9.181], [2.72, 1.502, 14.631], [10.444, 5.29, 9.657], [8.006, 9.821, 9.864], [6.528, 10.012, 11.831], [8.542, 3.824, 13.862], [4.281, 9.116, 11.306], [5.848, 6.997, 8.892], [1.526, 3.075, 6.996], [8.261, 9.441, 5.264], [9.056, 2.405, 10.652], [1.726, 1.472, 6.93], [0.126, 2.873, 10.664], [0.799, 7.209, 12.949], [8.939, 3.014, 5.911], [4.393, 4.19, 6.938], [9.164, 0.213, 7.388], [5.529, 4.785, 5.879], [0.007, 0.075, 9.696], [5.599, 0.946, 6.093], [9.341, 0.075, 5.77], [0.431, 8.538, 13.843], [7.541, 5.536, 7.449], [2.897, 3.779, 6.332], [3.731, 4.605, 12.962], [0.413, 10.182, 5.508], [8.28, 0.438, 8.708], [2.31, 7.546, 12.336], [4.138, 5.215, 8.17], [7.196, 8.347, 5.897], [2.122, 4.427, 10.959], [9.044, 9.364, 12.454], [0.037, 7.864, 9.23], [9.988, 9.868, 13.701], [0.776, 9.296, 9.192], [6.315, 4.448, 13.005], [1.435, 9.415, 7.748], [3.192, 10.084, 5.86], [8.231, 4.339, 5.207], [8.851, 1.143, 11.629], [5.116, 2.912, 7.633], [6.744, 0.899, 8.423], [8.296, 6.748, 9.737], [7.1, 5.345, 5.889], [7.702, 2.66, 6.934], [7.386, 6.855, 8.393], [1.953, 9.208, 10.358], [7.171, 6.848, 5.209], [0.955, 4.082, 9.907], [4.618, 6.073, 9.436], [1.271, 1.908, 14.232], [6.893, 1.847, 13.31], [3.031, 8.174, 10.996], [9.874, 6.726, 10.135], [8.068, 10.216, 11.489], [1.708, 10.411, 6.492], [7.702, 8.119, 7.426], [9.097, 1.572, 5.119], [2.673, 3.566, 12.24], [3.625, 6.126, 18.846], [4.488, 10.1, 8.089], [6.295, 1.896, 7.231], [3.395, 7.011, 9.931], [1.341, 3.242, 13.184], [5.653, 8.899, 5.914], [4.717, 10.113, 6.48], [10.487, 3.394, 6.422], [3.304, 2.153, 11.85], [5.105, 5.334, 12.338], [5.12, 5.185, 10.714], [4.746, 6.039, 22.881], [1.416, 0.85, 17.202], [5.108, 6.149, 17.394], [6.184, 9.542, 21.354], [10.443, 5.815, 17.453], [6.312, 7.896, 17.204], [6.347, 6.113, 19.26], [7.708, 0.563, 18.655], [2.371, 7.796, 18.594], [3.787, 2.507, 18.988], [6.698, 2.53, 18.998], [6.724, 4.661, 17.297], [2.304, 6.041, 22.83], [0.934, 2.541, 21.349], [9.996, 9.54, 22.881], [5.07, 0.792, 21.063], [0.908, 7.563, 17.156], [0.252, 2.49, 17.371], [8.838, 9.371, 18.532], [10.318, 7.791, 21.066], [5.258, 2.576, 17.439], [5.071, 7.79, 21.067], [6.376, 9.588, 19.303], [10.32, 4.292, 21.065], [2.715, 0.689, 18.685], [2.304, 2.541, 22.822], [9.172, 10.267, 15.005], [8.85, 4.289, 22.458], [6.187, 2.54, 21.359], [2.662, 4.273, 18.742], [9.996, 6.04, 22.881], [7.519, 7.92, 18.806], [4.211, 0.924, 17.041], [5.07, 4.289, 21.067], [2.345, 0.788, 20.867], [6.674, 0.303, 16.934], [0.935, 6.041, 21.355], [2.304, 9.544, 22.827], [3.598, 4.288, 22.455], [7.555, 2.543, 22.837], [7.598, 4.286, 20.874], [9.102, 1.341, 17.408], [7.838, 4.548, 18.882], [7.195, 4.658, 15.339], [7.597, 0.796, 20.874], [5.585, 5.811, 15.364], [7.597, 7.79, 20.873], [4.745, 9.54, 22.878], [3.598, 0.789, 22.452], [1.12, 5.946, 19.221], [6.184, 6.039, 21.357], [8.041, 3.489, 11.287], [3.599, 7.789, 22.456], [7.554, 9.544, 22.827], [5.016, 9.584, 14.676], [2.348, 4.292, 20.868], [3.76, 7.543, 16.627], [8.849, 7.79, 22.457], [9.998, 2.539, 22.878], [10.318, 0.79, 21.063], [1.293, 9.517, 19.218], [4.149, 4.25, 17.201], [4.745, 2.538, 22.881], [1.359, 4.338, 17.108], [8.843, 6.362, 18.586], [4.999, 9.486, 16.686], [7.555, 6.042, 22.829], [3.685, 9.385, 18.379], [1.233, 2.569, 19.192], [2.347, 7.79, 20.872], [0.935, 9.541, 21.353], [8.85, 0.79, 22.457], [5.074, 6.842, 12.838], [10.251, 6.917, 11.714], [4.687, 1.256, 13.728], [6.473, 2.774, 15.711], [10.438, 9.673, 17.06], [7.743, 1.158, 15.41], [1.459, 0.874, 11.181], [3.44, 6.506, 14.584], [5.449, 8.76, 12.908], [10.338, 4.447, 14.424], [0.533, 0.645, 13.347], [9.523, 3.914, 18.2], [1.011, 5.98, 13.941], [9.138, 5.359, 15.86], [0.209, 2.57, 15.275], [5.416, 9.908, 9.768]]}, "structure_after_r2SCAN": {"cell_angstrom": [10.5, 10.5, 28.0], "elements": "Si O O O O O O O O O Si O Si O O Si Si Si O O O O Si O O O O O Si O O Si O O O Si Si O O O O O O O O Si O Si O O Si Si Si O Si Si Si Si O O Si O O Si O O O Si O O Si O O O Hf Hf Hf O O Hf Hf O O O O Hf O O O Hf O O Hf O O O Hf O O Hf Hf Hf O Hf O O O O Hf O Hf O O O Hf Hf O O O O Hf O Hf O Hf O O O O Hf O O O O O O O Hf O O O O Hf Hf O O Ca O Ca Mg Ca Ca Mg Mg O O O O O Mg", "tags": "1011111110001011000010010010010011111100010010001011111110001100110001112112111111112222111212121212212112212222211121222121221212221121112112221111111111111111", "positions_angstrom": [[7.428, 3.544, 12.418], [1.604, 3.578, 8.529], [8.793, 1.936, 9.152], [2.868, 1.49, 14.505], [10.466, 5.266, 9.656], [7.854, 9.904, 9.928], [6.576, 10.125, 12.088], [8.522, 3.627, 13.637], [4.346, 9.138, 11.219], [5.848, 6.997, 8.892], [1.526, 3.075, 6.996], [8.261, 9.441, 5.264], [9.108, 2.485, 10.59], [1.726, 1.472, 6.93], [0.208, 2.84, 10.635], [0.833, 7.182, 12.884], [8.939, 3.014, 5.911], [4.393, 4.19, 6.938], [9.164, 0.213, 7.388], [5.529, 4.785, 5.879], [-0.1, -0.011, 9.7], [5.599, 0.946, 6.093], [9.341, 0.075, 5.77], [0.462, 8.492, 13.8], [7.541, 5.536, 7.449], [2.897, 3.779, 6.332], [3.899, 4.497, 12.923], [0.413, 10.182, 5.508], [8.28, 0.438, 8.708], [2.31, 7.569, 12.245], [4.138, 5.215, 8.17], [7.196, 8.347, 5.897], [2.195, 4.463, 10.938], [9.176, 9.464, 12.333], [0.071, 7.806, 9.2], [10.102, 9.865, 13.616], [0.754, 9.26, 9.181], [6.627, 4.948, 12.832], [1.435, 9.415, 7.748], [3.192, 10.084, 5.86], [8.231, 4.339, 5.207], [8.743, 1.32, 11.652], [5.116, 2.912, 7.633], [6.744, 0.899, 8.423], [8.304, 6.753, 9.726], [7.1, 5.345, 5.889], [7.702, 2.66, 6.934], [7.386, 6.855, 8.393], [1.971, 9.241, 10.308], [7.171, 6.848, 5.209], [1.01, 4.093, 9.918], [4.609, 6.095, 9.414], [1.409, 1.877, 14.128], [6.338, 2.446, 12.436], [3.066, 8.21, 10.934], [9.878, 6.695, 10.12], [8.06, 10.335, 11.542], [1.708, 10.411, 6.492], [7.702, 8.119, 7.426], [9.097, 1.572, 5.119], [2.793, 3.531, 12.154], [3.746, 5.99, 18.723], [4.488, 10.1, 8.089], [6.295, 1.896, 7.231], [3.382, 7.039, 9.866], [1.459, 3.232, 13.114], [5.653, 8.899, 5.914], [4.717, 10.113, 6.48], [10.487, 3.394, 6.422], [3.312, 2.109, 11.681], [5.151, 5.419, 12.297], [5.123, 5.226, 10.685], [4.862, 5.915, 22.737], [1.51, 0.733, 17.059], [5.226, 6.01, 17.261], [6.301, 9.418, 21.21], [10.546, 5.679, 17.288], [6.434, 7.764, 17.06], [6.47, 5.971, 19.097], [7.82, 0.428, 18.585], [2.488, 7.659, 18.45], [3.922, 2.394, 18.863], [6.805, 2.415, 18.873], [6.822, 4.442, 17.123], [2.42, 5.917, 22.686], [1.051, 2.417, 21.205], [10.113, 9.417, 22.737], [5.186, 0.668, 20.919], [1.029, 7.414, 16.994], [0.37, 2.385, 17.234], [8.937, 9.25, 18.368], [10.435, 7.667, 20.922], [5.358, 2.44, 17.313], [5.187, 7.666, 20.923], [6.491, 9.453, 19.165], [10.436, 4.168, 20.921], [2.815, 0.577, 18.548], [2.42, 2.418, 22.678], [9.294, 10.239, 14.932], [8.967, 4.166, 22.314], [6.304, 2.417, 21.215], [2.776, 4.153, 18.601], [10.113, 5.916, 22.736], [7.64, 7.785, 18.658], [4.282, 0.798, 16.951], [5.186, 4.166, 20.922], [2.462, 0.665, 20.723], [6.753, 0.234, 16.891], [1.052, 5.918, 21.211], [2.421, 9.421, 22.683], [3.714, 4.165, 22.311], [7.672, 2.42, 22.693], [7.714, 4.162, 20.73], [9.187, 1.258, 17.304], [7.935, 4.409, 18.723], [7.258, 4.505, 15.149], [7.714, 0.672, 20.73], [5.62, 5.64, 15.25], [7.713, 7.667, 20.729], [4.862, 9.416, 22.734], [3.714, 0.665, 22.308], [1.224, 5.823, 19.063], [6.301, 5.916, 21.212], [8.267, 3.787, 11.03], [3.716, 7.665, 22.312], [7.671, 9.42, 22.683], [5.044, 9.528, 14.657], [2.464, 4.168, 20.724], [3.857, 7.432, 16.562], [8.966, 7.666, 22.313], [10.115, 2.416, 22.734], [10.435, 0.666, 20.919], [1.386, 9.386, 19.058], [4.247, 4.115, 17.073], [4.862, 2.414, 22.737], [1.479, 4.21, 16.965], [8.937, 6.233, 18.382], [5.094, 9.374, 16.62], [7.672, 5.918, 22.685], [3.79, 9.265, 18.31], [1.356, 2.435, 19.044], [2.464, 7.666, 20.728], [1.051, 9.417, 21.209], [8.967, 0.666, 22.313], [4.908, 6.898, 12.816], [10.231, 6.9, 11.696], [4.885, 1.294, 13.612], [6.559, 2.564, 15.446], [10.582, 9.522, 16.941], [8.019, 1.087, 15.607], [1.509, 0.882, 11.055], [3.414, 6.393, 14.552], [5.424, 8.76, 12.9], [10.358, 4.329, 14.209], [0.662, 0.614, 13.247], [9.649, 3.802, 18.08], [1.052, 5.924, 13.842], [9.205, 5.185, 15.684], [0.291, 2.481, 15.151], [5.481, 9.999, 9.749]]}, "run_times": ["melt and quench of 2 cells with the learned potential PET-MAD, 64 runs (160 atoms): 2,110 to 10,808 s each on 4 vCPUs (AMD EPYC, Intel Xeon).", "r²SCAN relaxation, 128 runs (160 atoms): 82 to 822 s each on 16 vCPUs (AMD EPYC, Intel Xeon).", "HSE06 single point, 4 runs (160 atoms): 378 to 899 s each on 16 vCPUs (AMD EPYC, Intel Xeon)."]}